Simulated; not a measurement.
{"material": "amorphous NbTaO₅ on GaN", "family": "amorphous insulators on GaN and silicon carbide", "design": {"channel": "GaN", "host": "Nb", "guest": "Ta", "share": 0.5, "nitrogen": 0}, "what": "one cell of amorphous NbTaO₅", "formula": "Nb14Ta14O70", "method": "Quenched from the melt with the learned potential PET-MAD, which also gave the vibrations, and relaxed with its cell in r²SCAN (our DFT code). The gap with vibrations is from one snapshot, so its difference from the gap at rest is noisy. A gap is at Γ. It passes over one filled level for every 20 anions, and up to as many empty ones that are spread over fewer than ten atoms. The number of empty levels that are passed over is 1 in r²SCAN, 0 in HSE06, and in dielectric-dependent PBE0 0 at rest and 1 in the snapshot. So those four gaps may not all end on the same level. With no empty level passed over in each, and the same filled ones, the gaps would be 3.57, 4.61, 5.54 and 4.89 eV. Our DFT code is version 0.2.0, and VASP is version 6.6.1, in our patched build r10. PET-MAD gives forces in two ways, as the gradient of its energy and by a quicker direct prediction, which needn't agree with it. This cell was quenched with the gradient, and the glasses in the method's own check against measurements with the direct forces. The optical permittivity is from r²SCAN in VASP.", "check_against_measurements": {"summary": "Barriers for holes were compared with 18 photoemission values from three groups, mostly of simple oxides on GaN. A change of insulator within one group's values was 0.63 eV off, against 1.03 eV for predicting no change, but among the metal oxides alone it was hardly better than predicting no change. Barriers for electrons failed the same check (1.6 eV off, no better than no change), and oxynitrides, the interface's own dipole and the other properties are unchecked.", "properties": {"barrier for holes": {"bar": "missed, with an error in a change of 0.63 eV, where 0.5 was allowed and predicting no change gives 1.03", "least_change_taken_as_resolved": "0.65 eV"}}, "failed": {"barrier for electrons": "an error in a change of 1.63 eV, against a bar of 0.50 and 1.60 for predicting no change"}}, "known_limit": "Against 12 measured cases on GaN and SiC, ten of this method's conduction edges were within about 0.8 eV, as often high as low. MgO's was about 3 eV too low, and that of an oxide of Al and Ti 1.5 eV too high. So a change in the barrier for electrons between insulators was no better than predicting none.", "caveats": ["By our own rule, a cell is partly crystallised if its cations' strongest Bragg peak is over half a perfect crystal's. Glassy ones have 0.15 to 0.4 of it, and some lie between.", "The hybrid's gaps of these glasses can miss those of real films by about 2 eV either way. Silica's is 9.9 eV against a measured 8.9 (Afanas'ev and Stesmans, 2000), and MgO's barriers on GaN are 2.3 eV for holes and 0.1 for electrons, against a measured 1.2 and 2.8 (Supardan and colleagues, 2019)."], "quench_ps": 13.8, "partly_crystallised": false, "density_g_cm3": 4.991, "optical_permittivity_zz": 3.734, "gap_ev": {"r2scan": 3.807, "hse06": 4.606, "dielectric_dependent_pbe0": 5.536, "dielectric_dependent_pbe0_with_vibrations": null}, "cations": {"Nb": {"anions_around": 5.143, "median_bond_angstrom": 1.926}, "Ta": {"anions_around": 5.5, "median_bond_angstrom": 1.948}}, "largest_force_left_ev_angstrom": 0.02, "structure_from_learned_potential": {"lattice_angstrom": [[11.821, 0.0, 0.0], [0.0, 11.821, 0.0], [0.0, 0.0, 11.821]], "sites_fractional": [["O", 0.3075, 0.628, 0.2417], ["Nb", 0.5651, 0.3647, 0.1166], ["Ta", 0.9086, 0.186, 0.8048], ["Nb", 0.9144, 0.6405, 0.3873], ["O", 0.5453, 0.867, 0.7147], ["O", 0.3019, 0.1067, 0.0054], ["O", 0.1795, 0.551, 0.016], ["Nb", 0.1772, 0.0166, 0.0665], ["Nb", 0.2692, 0.808, 0.9343], ["O", 0.4485, 0.3334, 0.4245], ["O", 0.8163, 0.3057, 0.4599], ["O", 0.9995, 0.7123, 0.8447], ["Ta", 0.5792, 0.9278, 0.1929], ["Ta", 0.632, 0.461, 0.7006], ["O", 0.0431, 0.9948, 0.435], ["O", 0.8628, 0.2375, 0.6519], ["O", 0.1429, 0.9154, 0.9308], ["O", 0.2762, 0.3366, 0.612], ["Ta", 0.6113, 0.2105, 0.777], ["O", 0.416, 0.9259, 0.251], ["Ta", 0.1519, 0.3321, 0.7184], ["Nb", 0.6731, 0.782, 0.7125], ["O", 0.5247, 0.76, 0.2009], ["O", 0.6639, 0.8169, 0.8791], ["O", 0.2657, 0.8682, 0.0962], ["O", 0.6074, 0.3893, 0.8313], ["O", 0.1792, 0.0364, 0.2299], ["O", 0.3792, 0.8817, 0.8551], ["O", 0.4356, 0.2935, 0.1993], ["Ta", 0.8907, 0.3876, 0.5702], ["O", 0.9568, 0.2696, 0.93], ["O", 0.6223, 0.1762, 0.4317], ["Ta", 0.8752, 0.8466, 0.1231], ["O", 0.0596, 0.8904, 0.687], ["O", 0.5151, 0.9217, 0.0406], ["O", 0.3913, 0.5245, 0.869], ["Nb", 0.5419, 0.9173, 0.8819], ["O", 0.2066, 0.693, 0.8547], ["O", 0.1652, 0.7273, 0.5166], ["O", 0.3176, 0.3642, 0.0217], ["O", 0.6418, 0.6269, 0.7157], ["Ta", 0.5092, 0.2077, 0.3105], ["O", 0.4838, 0.5006, 0.1015], ["O", 0.5246, 0.2629, 0.0002], ["O", 0.8772, 0.692, 0.1325], ["Nb", 0.357, 0.9601, 0.4084], ["O", 0.7818, 0.7205, 0.3634], ["O", 0.2337, 0.9457, 0.5187], ["Nb", 0.7371, 0.1676, 0.5324], ["O", 0.7541, 0.2166, 0.847], ["O", 0.9459, 0.5382, 0.9805], ["O", 0.8984, 0.8742, 0.9704], ["O", 0.0461, 0.3722, 0.5891], ["O", 0.0723, 0.6398, 0.3254], ["O", 0.9318, 0.3762, 0.1395], ["O", 0.3915, 0.1156, 0.3772], ["O", 0.7153, 0.4639, 0.085], ["O", 0.9694, 0.1558, 0.2469], ["Nb", 0.0766, 0.5808, 0.9], ["O", 0.0298, 0.9163, 0.1433], ["O", 0.7926, 0.4567, 0.6777], ["O", 0.6316, 0.3066, 0.6357], ["O", 0.6569, 0.91, 0.3399], ["O", 0.5647, 0.0855, 0.2168], ["Ta", 0.9577, 0.8669, 0.8199], ["Ta", 0.2187, 0.6571, 0.3784], ["Ta", 0.7823, 0.8763, 0.4269], ["O", 0.0642, 0.1184, 0.0433], ["O", 0.8079, 0.0327, 0.4849], ["Nb", 0.0937, 0.8715, 0.5367], ["O", 0.6358, 0.3105, 0.2455], ["O", 0.8323, 0.8295, 0.7404], ["Nb", 0.3709, 0.7705, 0.1907], ["O", 0.4502, 0.2224, 0.7998], ["Nb", 0.8567, 0.5146, 0.1183], ["O", 0.7141, 0.8186, 0.5586], ["Nb", 0.9353, 0.2222, 0.0896], ["O", 0.2898, 0.5326, 0.4549], ["O", 0.9505, 0.7963, 0.4698], ["Ta", 0.3481, 0.5265, 0.0092], ["O", 0.4919, 0.4858, 0.6121], ["O", 0.4665, 0.9122, 0.4879], ["O", 0.8697, 0.5324, 0.2793], ["O", 0.362, 0.6996, 0.0324], ["O", 0.6639, 0.1059, 0.6612], ["O", 0.0611, 0.2077, 0.7362], ["O", 0.278, 0.8056, 0.3414], ["O", 0.907, 0.5421, 0.5063], ["O", 0.2458, 0.2795, 0.8356], ["O", 0.8048, 0.1604, 0.0786], ["Ta", 0.0237, 0.0152, 0.2804], ["Ta", 0.3657, 0.2393, 0.9387], ["Nb", 0.3792, 0.4203, 0.5258], ["O", 0.5857, 0.062, 0.8587], ["O", 0.9265, 0.0332, 0.8189], ["O", 0.0994, 0.4679, 0.7903], ["O", 0.8838, 0.9166, 0.2848], ["O", 0.7245, 0.8947, 0.1249]]}, "structure_after_r2scan": {"lattice_angstrom": [[12.065, -0.137, 0.257], [-0.137, 11.297, -0.16], [0.257, -0.16, 12.102]], "sites_fractional": [["O", 0.287, 0.6125, 0.2218], ["Nb", 0.5537, 0.384, 0.1325], ["Ta", 0.8972, 0.176, 0.7993], ["Nb", 0.9202, 0.637, 0.376], ["O", 0.5483, 0.8943, 0.7158], ["O", 0.3247, 0.1286, 0.0075], ["O", 0.1579, 0.5545, 0.0338], ["Nb", 0.2056, 0.0404, 0.0691], ["Nb", 0.2786, 0.8071, 0.9445], ["O", 0.4568, 0.3365, 0.4329], ["O", 0.8247, 0.3099, 0.4706], ["O", 0.0073, 0.6955, 0.8188], ["Ta", 0.5857, 0.9204, 0.1873], ["Ta", 0.6265, 0.4706, 0.6916], ["O", 0.0468, 0.0044, 0.4261], ["O", 0.8614, 0.2439, 0.6582], ["O", 0.1755, 0.9348, 0.9429], ["O", 0.2667, 0.3226, 0.6106], ["Ta", 0.6148, 0.2196, 0.7811], ["O", 0.4226, 0.9259, 0.2511], ["Ta", 0.1475, 0.3161, 0.7221], ["Nb", 0.667, 0.799, 0.6934], ["O", 0.5217, 0.7484, 0.195], ["O", 0.6696, 0.8301, 0.8621], ["O", 0.2801, 0.8766, 0.1021], ["O", 0.6108, 0.4075, 0.825], ["O", 0.1853, 0.0508, 0.2312], ["O", 0.3945, 0.8653, 0.8603], ["O", 0.4389, 0.2853, 0.2127], ["Ta", 0.8937, 0.3979, 0.5817], ["O", 0.9581, 0.2453, 0.9248], ["O", 0.6292, 0.1759, 0.4351], ["Ta", 0.883, 0.8663, 0.1075], ["O", 0.0472, 0.8917, 0.6738], ["O", 0.5225, 0.9161, 0.0412], ["O", 0.3689, 0.4594, 0.9243], ["Nb", 0.5475, 0.9238, 0.8842], ["O", 0.2029, 0.6901, 0.8707], ["O", 0.1551, 0.7262, 0.5007], ["O", 0.2783, 0.3485, 0.0785], ["O", 0.618, 0.6431, 0.6892], ["Ta", 0.524, 0.2098, 0.3141], ["O", 0.4565, 0.5076, 0.1351], ["O", 0.5168, 0.2975, 0.0063], ["O", 0.8794, 0.706, 0.1323], ["Nb", 0.3647, 0.9537, 0.4098], ["O", 0.7843, 0.7127, 0.3648], ["O", 0.2298, 0.9472, 0.5075], ["Nb", 0.737, 0.1726, 0.5332], ["O", 0.7529, 0.2306, 0.8508], ["O", 0.9358, 0.5396, 0.9803], ["O", 0.9149, 0.8586, 0.9537], ["O", 0.0431, 0.3856, 0.6156], ["O", 0.0759, 0.627, 0.3182], ["O", 0.8782, 0.3529, 0.1124], ["O", 0.4097, 0.1128, 0.3906], ["O", 0.6949, 0.4932, 0.095], ["O", 0.9798, 0.1742, 0.2426], ["Nb", 0.0725, 0.5782, 0.9065], ["O", 0.0365, 0.9265, 0.1389], ["O", 0.7878, 0.4802, 0.6719], ["O", 0.6336, 0.3119, 0.6315], ["O", 0.6569, 0.9052, 0.3328], ["O", 0.5794, 0.0855, 0.2166], ["Ta", 0.9441, 0.8454, 0.7967], ["Ta", 0.2169, 0.6439, 0.3732], ["Ta", 0.7823, 0.8801, 0.4076], ["O", 0.0979, 0.1511, 0.0515], ["O", 0.8124, 0.0397, 0.4793], ["Nb", 0.0875, 0.8777, 0.5239], ["O", 0.6343, 0.3268, 0.2533], ["O", 0.8289, 0.7852, 0.723], ["Nb", 0.3726, 0.7669, 0.1851], ["O", 0.456, 0.2379, 0.807], ["Nb", 0.843, 0.5157, 0.1141], ["O", 0.7171, 0.8386, 0.5496], ["Nb", 0.9456, 0.2019, 0.0819], ["O", 0.2917, 0.5272, 0.4516], ["O", 0.9557, 0.7981, 0.4508], ["Ta", 0.3085, 0.5074, 0.0648], ["O", 0.4745, 0.4792, 0.6266], ["O", 0.4624, 0.8934, 0.4869], ["O", 0.8779, 0.5246, 0.2651], ["O", 0.3585, 0.6903, 0.0339], ["O", 0.6681, 0.1081, 0.6674], ["O", 0.0543, 0.1866, 0.7299], ["O", 0.2922, 0.7904, 0.3392], ["O", 0.9193, 0.5408, 0.4942], ["O", 0.2406, 0.2755, 0.8387], ["O", 0.8615, 0.0725, 0.0732], ["Ta", 0.0307, 0.0273, 0.2749], ["Ta", 0.364, 0.2833, 0.9347], ["Nb", 0.3737, 0.416, 0.531], ["O", 0.5865, 0.0798, 0.8722], ["O", 0.8912, 0.0144, 0.7982], ["O", 0.1035, 0.4527, 0.811], ["O", 0.8838, 0.9295, 0.2778], ["O", 0.7268, 0.8885, 0.1195]]}, "notes_on_the_results": {"why_null": "Values of dielectric_dependent_pbe0_with_vibrations that aren't known to be sound are left out."}, "run_times": ["r²SCAN and HSE06 on the channel's crystal in our DFT code (4 atoms): 11 s on 16 vCPUs (Intel Xeon).", "melt and quench of the insulator on the channel with PET-MAD, 10 runs (282 atoms): 754 to 1,486 s each on 16 vCPUs (AMD EPYC, Intel Xeon).", "r²SCAN relaxation of the stack in our DFT code, 10 runs (372 atoms): 344 to 910 s each on 16 vCPUs (AMD EPYC, Intel Xeon).", "melt, quench and vibrations of the glass with PET-MAD, on its energy's gradient, 6 runs (98 atoms): 2,170 to 2,388 s each on 4 vCPUs (Intel Xeon).", "r²SCAN relaxation of the glass in our DFT code, 6 runs (98 atoms): 150 to 991 s each on 16 vCPUs (AMD EPYC, Intel Xeon).", "levels of the glass in our DFT code, once with HSE06 and twice with dielectric-dependent PBE0, 6 runs (98 atoms): 234 to 386 s each on 16 vCPUs (AMD EPYC)."]}